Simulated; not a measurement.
{"material": "amorphous Si₅₈Sr₃₅Ba₇ oxide", "nominal_atomic_percent": {"Ba": 2.71, "O": 61.24, "Si": 22.48, "Sr": 13.57}, "how_its_cells_were_made": "The learned potential PET-MAD-S 1.6 cooled 6 melts of about 99 atoms (starting temperature 3700 to 4300 K) at 82 to 95 K/ps, with its pressure corrected to DFT's, to 45% of their starting temperature, and then to 300 K in a few ps. VASP, in r²SCAN+rVV10 without spin, then relaxed each glass's atoms and volume at 0 K. Springs kept the hot anions from pairing. So fast a quench leaves more disorder than a real glass has, and the composition may really crystallise or unmix.", "cell": "Number 4 of 6. One cell's values scatter about the glass's.", "atoms_in_the_cell": {"Ba": 3, "O": 61, "Si": 22, "Sr": 14}, "structure": {"method": "A learned potential's quench, last relaxed in r²SCAN+rVV10 by our DFT code.", "cubic_cell_side_angstrom": 11.472, "positions_angstrom": {"Ba": [[4.53, 3.48, 2.92], [10.43, 3.7, 10.65], [7.66, 6.52, 0.35]], "O": [[2.96, 10.17, 1.7], [7.36, 3.99, 10.51], [5.12, 0.31, 1.8], [10.73, 9.65, 1.83], [10.97, 10.0, 9.56], [8.28, 2.9, 3.7], [9.73, 11.31, 4.28], [2.56, 11.01, 4.6], [9.1, 9.03, 11.29], [3.87, 5.33, 9.05], [10.03, 0.03, 7.04], [6.73, 7.58, 3.01], [9.46, 7.36, 1.9], [1.66, 6.42, 10.23], [0.29, 2.0, 2.95], [10.85, 6.8, 7.41], [2.45, 10.09, 9.4], [5.81, 8.54, 0.32], [8.6, 1.67, 11.28], [6.28, 7.58, 9.36], [7.41, 10.73, 2.42], [6.21, 3.18, 5.39], [0.43, 0.55, 0.77], [6.07, 1.68, 10.62], [6.92, 2.87, 1.43], [1.18, 0.77, 7.38], [11.44, 8.44, 5.39], [8.27, 1.49, 5.84], [2.06, 4.18, 2.85], [2.03, 7.67, 1.3], [1.25, 2.98, 0.59], [3.64, 3.79, 5.65], [8.26, 10.59, 9.44], [8.31, 6.22, 7.39], [4.05, 0.56, 8.56], [6.96, 5.94, 5.2], [2.55, 7.34, 7.85], [2.75, 1.36, 1.96], [3.33, 8.52, 4.6], [3.6, 0.28, 11.13], [5.1, 9.95, 9.74], [9.61, 6.45, 5.08], [6.37, 0.14, 7.35], [10.48, 2.2, 8.53], [7.91, 8.34, 5.82], [10.88, 1.9, 5.81], [4.34, 1.42, 6.12], [6.96, 5.0, 2.75], [9.52, 5.89, 9.7], [5.16, 10.26, 3.96], [0.66, 5.84, 5.19], [9.3, 4.18, 1.66], [5.34, 3.2, 7.83], [4.29, 10.28, 6.48], [3.78, 7.7, 10.27], [11.29, 7.72, 0.0], [3.47, 4.37, 0.59], [0.78, 5.38, 0.93], [9.13, 8.31, 8.7], [4.74, 5.96, 3.72], [6.34, 1.13, 3.94]], "Si": [[11.16, 1.28, 7.43], [5.23, 8.36, 10.31], [6.32, 6.21, 3.71], [11.09, 6.91, 5.76], [7.23, 2.57, 11.28], [3.57, 0.09, 1.31], [4.84, 2.99, 6.34], [1.13, 1.69, 1.62], [9.72, 0.73, 5.57], [4.81, 0.23, 7.13], [8.19, 6.78, 5.85], [2.97, 6.66, 9.24], [3.74, 10.9, 9.69], [3.79, 10.03, 4.91], [7.94, 3.77, 2.34], [9.55, 6.76, 8.4], [10.16, 8.42, 0.96], [2.02, 4.3, 1.25], [6.06, 11.27, 3.06], [7.28, 2.16, 4.76], [1.17, 6.83, 0.26], [9.47, 9.56, 9.72]], "Sr": [[8.73, 8.99, 3.67], [4.3, 8.06, 2.22], [1.0, 9.52, 7.6], [6.32, 5.25, 8.62], [1.88, 1.76, 5.14], [3.03, 6.22, 5.67], [6.94, 9.32, 7.73], [1.15, 9.96, 11.35], [4.0, 2.97, 9.96], [6.88, 10.86, 11.44], [9.77, 0.58, 1.94], [1.18, 9.31, 3.42], [8.06, 1.35, 8.56], [11.14, 4.52, 3.37]]}}, "density": {"method": "The volume that VASP's r²SCAN+rVV10 gave after the learned potential's quench.", "known_error": "It was 4% from the measured density (root mean square) in 45 oxide glasses and dense films.", "g_per_cm3": 3.56}, "thermal_conductivity": {"method": "Calculated by the harmonic theory of Allen and Feldman, in r²SCAN+rVV10 without spin, by our plane-wave PAW DFT code. That relaxed the cell's atoms again at its volume, to 0.003 eV/Å, and found its force constants by perturbation theory, at 500 eV and Γ. They were interpolated to 4×4×4 wavevectors, with the long-ranged forces of the Born charges. A mode's diffusivity sums its couplings to the others by the heat flux, and we gave that sum's delta function a Gaussian's standard deviation of 1.2 meV, which is four spacings of the lower half of the modes. The modes have Bose–Einstein statistics, and the structure is frozen at every temperature. Anharmonicity, the long free paths of sound waves, any electrons' heat and a film's interfaces are left out.", "known_error": "It usually reads low, and it failed its check on films. For about 55 bulk oxide glasses at room temperature, it gave a median 0.8 of the measured value, and 0.65 to 1.1 for eight in ten. About a quarter of those were measured as diffusivities, which we multiplied by our own heat capacities. For 19 oxide and nitride films the median was 0.8 too, but that range was 0.5 to 1.6, and it predicted the changes between one laboratory's films no better than assuming none. In–Zn and In–Ga–Zn oxides read 0.45 to 0.75, and no oxide of Hf or Zr could be checked. Other temperatures are nearly unchecked, and the cold values can be much lower still, as Si₃N₄'s was at 100 K.", "at_300_k_w_per_m_k": 0.541, "along_x_y_and_z_at_300_k_w_per_m_k": [0.506, 0.518, 0.599], "by_temperature_w_per_m_k": {"100 K": 0.344, "150 K": 0.424, "200 K": 0.476, "250 K": 0.513, "300 K": 0.541, "400 K": 0.581, "500 K": 0.607, "600 K": 0.624}}, "dielectric_response": {"method": "Perturbation theory in r²SCAN+rVV10 by our DFT code, on a shifted 2×2×2 mesh, with the ions' part from the harmonic modes at Γ. One soft mode can dominate that part in a cell.", "known_error": "These weren't themselves checked against measurements. In 356 oxide cells both constants were a median 2% above those of a method in VASP, whose static constant erred by about 25% against measured oxides. That one was 1.6 to 1.8 times too high for five of nine films with much La or Zr, and only 0.4 to 0.6 of the four highest measured constants, those of Nb₂O₅, SrTa₂O₆, LaLuO₃ and a bismuth borate.", "electronic_dielectric_constant": 2.63, "static_dielectric_constant": 8.51, "mean_born_charges_e": {"Ba": 2.59, "O": -1.76, "Si": 2.99, "Sr": 2.43}}, "run_times": ["r²SCAN+rVV10 relaxation, perturbation theory with a field and Allen–Feldman sums in our DFT code (100 atoms): 526 s on 16 vCPUs (AMD EPYC)."]}